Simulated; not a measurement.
{"formula": "K2GaSbBr6", "space_group": "R3", "property": "relaxed structure and formation energy", "method": {"name": "r²SCAN+rVV10", "program": "dft"}, "notes": ["The values with spin–orbit coupling rest on a further run, with no atom moved. All the others leave it out.", "The hull is built from a list of measured and predicted phases of these elements, in the same method. Most of those were relaxed by a learned potential and then loosely by DFT, which in a few left the potential's cell as it was.", "A label such as K1 counts that element's sites, in the structure's order.", "Our list of phases has no other structure of this formula, so none was compared.", "With spin–orbit coupling a gap in r²SCAN+rVV10 is usually too narrow, so it needn't be nearer the real one than the gap without."], "caution": "Some of these results are doubtful; see the notes after them.", "structure": {"cell": {"a": 7.862, "c": 19.407}, "sites": [["K", "3a", 0, 0, 0], ["K", "3a", 0, 0, 0.493], ["Ga", "3a", 0, 0, 0.2165], ["Sb", "3a", 0, 0, 0.7132], ["Br", "9b", 0.0044, 0.4127, 0.4594], ["Br", "9b", 0.0828, 0.7304, 0.2939]], "relaxed_in": "r²SCAN+rVV10", "before_relaxation": {"source": "a guess, made by putting other elements into a known structure and scaling its cell", "space_group": "R3", "cell": {"a": 7.927, "c": 20.69}, "sites": [["K", "3a", 0, 0, 0], ["K", "3a", 0, 0, 0.4896], ["Ga", "3a", 0, 0, 0.2067], ["Sb", "3a", 0, 0, 0.6969], ["Br", "9b", 0.0137, 0.3898, 0.4345], ["Br", "9b", 0.0673, 0.6828, 0.279]]}}, "values": {"formation_energy_eV_per_atom": -1.157, "energy_above_hull_meV_per_atom": 146, "cohesive_energy_eV_per_atom": 2.81, "band_gap_eV": 1.07, "gap_is_direct": true, "least_direct_gap_eV": 1.07, "density_g_per_cm3": 3.59, "volume_Å3_per_atom": 34.63, "magnetic_order": "none", "formation_energy_with_spin_orbit_eV_per_atom": -1.151, "band_gap_with_spin_orbit_eV": 0.79, "least_direct_gap_with_spin_orbit_eV": 0.79, "dimensions_of_bonding": 3, "is_polar": true, "nearest_neighbours_Å": {"Sb–Br": 2.81, "Ga–Br": 2.92, "K–Br": 3.29}, "neighbours": {"K1": "6 Br (3 at 3.29 and 3 at 3.43 Å)", "K2": "6 Br (3 at 3.29 and 3 at 3.45 Å)", "Ga": "6 Br (3 at 2.92 and 3 at 2.98 Å) [GaBr₆ octahedron, angles 87 to 96°]", "Sb": "6 Br at 2.81 Å [SbBr₆ octahedron]", "Br1": "1 Sb at 2.81 Å, 1 Ga at 2.98 Å and 2 K at 3.29 and 3.43 Å", "Br2": "1 Sb at 2.81 Å, 1 Ga at 2.92 Å (Sb–Br–Ga 150°) and 2 K at 3.29 and 3.45 Å"}, "lowest_mixture_of_other_formulas": [{"formula": "KGaBr4", "space_group": "R3c", "share_of_atoms": 0.6, "formation_energy_eV_per_atom": -1.351, "structure_is_from": "the Materials Project"}, {"formula": "K3Sb2Br9", "space_group": "P2_1/c", "share_of_atoms": 0.233, "formation_energy_eV_per_atom": -1.264, "structure_is_by_analogy": true}, {"formula": "KBr", "space_group": "Fm-3m", "share_of_atoms": 0.1, "formation_energy_eV_per_atom": -1.979, "structure_is_from": "the Materials Project"}, {"formula": "Sb", "share_of_atoms": 0.067}], "energy_above_that_mixture_meV_per_atom": 146}, "notes_on_the_results": {"notes": ["DFT reaches this structure both by itself and after a learned potential has taken the relaxation's first steps. No distortion of lower symmetry was looked for, except any that an order of spins or orbitals brings, so the crystal may be unstable against one.", "The crystal's relaxation moved far from the starting structure.", "Through its 6 Br, Ga shares corners with 6 Sb. Through its 6 Br, Sb shares corners with 6 Ga. That count leaves out K.", "The formation energy is relative to bcc K, α-Ga, rhombohedral Sb and solid Br₂.", "No moments survive from a start with parallel spins.", "The band gap is direct, at Γ.", "At its size, the gap in r²SCAN+rVV10 is typically 20 to 40% too narrow, by our tests, and can be under half the real one."], "on_the_method": {"known_error": "On compounds with a large volume per atom in our tests, it missed measured formation enthalpies by 0.06 eV per atom and volumes by 1.7% on average. Its competing phases and elements may have used any of our builds. Put on one zero, their energies agreed within 0.13 meV per atom in nine of ten, but about one magnetic run in fifty ended in another state."}}, "run_times": {"relaxation_and_ground_state": ["The learned potential PET-MAD, first guess at the structure, which DFT may not use (10 atoms): 16 s on 4 vCPUs (AMD EPYC).", "r²SCAN+rVV10 single point, 3 runs (10 atoms): from 16 s (16 k-points) to 23 s (3×3×3 k-mesh, spin-polarised) on 4 vCPUs (Intel Xeon), summing to 61 s.", "r²SCAN+rVV10 relaxation, 3 runs (10 atoms): from 11 s (16 k-points, 4 steps) to 46 s (16 k-points, 5 steps) on 4 vCPUs (Intel Xeon), summing to 82 s.", "r²SCAN+rVV10 relaxation (10 atoms, 5×5×5 k-mesh, 5 steps): 11 s on 16 vCPUs (Intel Xeon).", "r²SCAN+rVV10 single point with band energies (10 atoms, 3×3×3 k-mesh, bands at 46 k-points): 8 s on 16 vCPUs (Intel Xeon).", "r²SCAN+rVV10 single point with band energies (10 atoms, 3×3×3 k-mesh, bands at 3 k-points): 10 s on 4 vCPUs (Intel Xeon).", "r²SCAN+rVV10+SOC single point with band energies, 2 runs (10 atoms, 16 k-points): 9 s (bands at 8 k-points) and 16 s (with a search for the band edges over many further k-points) on 16 vCPUs (Intel Xeon).", "Together these used 23 vCPU-minutes."]}}